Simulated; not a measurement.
{"formula": "Hf4C2SbTe", "space_group": "P-6m2", "property": "plasma frequency and Fermi velocity", "method": {"name": "r²SCAN", "program": "The DFT code and BoltzTraP2 26.3.1", "known_error": "In our tests on 28 metals, its plasma frequencies missed the measured ones by 13% in the median and were mostly too high, most of all in the magnets Fe and FeSn, at 1.7 and 2.6 times the measured."}, "notes": ["BoltzTraP2 interpolated the bands from 120 irreducible k-points. The sums over the Fermi surface are at 300 K, without spin–orbit coupling. The plasma frequency is Drude's, unscreened. All electrons are taken to have one mean free path λ, which isn't calculated. Correlations that make electrons heavier are left out."], "values": {"plasma_frequency_eV": 3.8, "rms_fermi_velocity_1e5_m_per_s": 5.68, "resistivity_times_mean_free_path_1e-16_ohm_m2": 20.9, "lowest_plasma_frequency_eV": 2.66, "highest_plasma_frequency_eV": 4.25, "resistivity_times_mean_free_path_along_best_axis_1e-16_ohm_m2": 16.2, "resistivity_times_mean_free_path_along_worst_axis_1e-16_ohm_m2": 50.0}, "structure": {"cell": {"a": 3.478, "c": 13.331}, "sites": [["Hf", "2g", 0, 0, 0.3398], ["Hf", "2h", "1/3", "2/3", 0.164], ["C", "2i", "2/3", "1/3", 0.252], ["Sb", "1a", 0, 0, 0], ["Te", "1d", "1/3", "2/3", 0.5]], "relaxed_in": "r²SCAN", "starting_structure": "a calculated one from the Open Quantum Materials Database"}, "ground_state": {"method": "r²SCAN", "program": "dft", "energy_above_hull_meV_per_atom": 39, "magnetic_order": "none"}, "notes_on_the_results": {"notes": ["The plasma frequency is 4.25 eV in the ab plane and 2.66 along c, with a root mean square of 3.80. On their own k-mesh, these sums have 0.30 states per eV and atom at the Fermi level.", "The resistivity times λ is 16.2 × 10⁻¹⁶ Ω m² in the ab plane and 50.0 along c, with a harmonic mean of 20.9."]}, "run_times": {"this_property": ["r²SCAN single point with band energies, 2 runs (8 atoms, 363 k-points): 23 s (bands at 63 k-points) and 29 s (bands at 120 k-points) on 4 vCPUs (AMD EPYC).", "r²SCAN single point with band energies (8 atoms, 363 k-points, bands at 320 k-points): 24 s on 16 vCPUs (AMD EPYC).", "BoltzTraP2, band interpolation and Boltzmann transport, 2 runs (8 atoms, 7 bands): 7 s (63 irreducible k-points) and 8 s (120 irreducible k-points) on 4 vCPUs (AMD EPYC).", "Together these used 11 vCPU-minutes."]}}